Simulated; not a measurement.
{"formula": "RbGaH2AsO4F3", "space_group": "C2/c", "property": "phonon spectrum", "method": {"name": "harmonic phonons by finite displacements in r²SCAN", "program": "The DFT code for the forces and phonopy 4.13 for the interpolation, with our own scripts for the force constants and sums", "known_error": "In our tests of r²SCAN on insulators without moments, the highest optical frequency at Γ, without any longitudinal shift, was typically 1.3% from the measured one (91 crystals) and the entropy at 298 K 1.2% (62), with nine in ten within about 6 and 4%, but one soft polar mode was 30% too low."}, "notes": ["The force constants are from frozen waves at 6 distinct wavevectors, on a superlattice that is at least 14 Å across.", "The LO–TO splitting is from Born charges and ε∞ found by perturbation theory with r²SCAN.", "The optical frequencies at Γ are without the shift of the longitudinal modes.", "The sums over the modes are given whether or not the crystal survives to each temperature, and leave out anharmonicity and thermal expansion.", "An instability between the calculated wavevectors could be missed, as could a weak one to a uniform strain.", "The Debye temperature is that of a Debye spectrum with the same mean frequency, and can lie far from the usual one, which rests on the sound waves.", "The dispersion's lines are in the reciprocal axes of the conventional cell, and run from Γ up to the wave that doubles the primitive cell. A point with * is interpolated, which is least sure for the lowest branches, and can make a real mode imaginary. At ζ = 0 the longitudinal modes have their shift for that direction.", "Wavevectors q are in the reciprocal axes of the conventional cell.", "The remaining notes are on the crystal's structure and ground state.", "The gap in r²SCAN is typically 20 to 30% too narrow, by our tests."], "structure": {"cell": {"a": 11.887, "b": 8.628, "c": 7.281, "beta": 120.76}, "sites": [["Rb", "4c", 0.25, 0.25, 0], ["Ga", "4a", 0, 0, 0], ["H", "8f", 0.2014, 0.4123, 0.4188], ["As", "4e", 0, 0.3022, 0.25], ["O", "8f", 0.0645, 0.2001, 0.132], ["O", "8f", 0.1214, 0.4236, 0.4286], ["F", "4e", 0, 0.9173, 0.25], ["F", "8f", 0.1735, 0.0661, 0.6095]], "relaxed_in": "r²SCAN", "starting_structure": "a calculated one from the Materials Cloud three-dimensional crystals database, as copied in the data set Massive Atomic Diversity"}, "values": {"has_imaginary_modes": false, "highest_frequency_cm-1": 3279, "optical_frequencies_at_gamma_cm-1": [28, 47, 68, 70, 75, 79, 83, 86, 95, 106, 106, 113, 136, 146, 156, 156, 169, 175, 179, 191, 196, 202, 216, 219, 225, 237, 240, 244, 265, 278, 295, 297, 301, 305, 336, 346, 348, 350, 368, 380, 388, 461, 463, 476, 481, 490, 511, 514, 520, 683, 697, 721, 726, 764, 769, 782, 795, 884, 893, 893, 907, 1217, 1223, 1229, 1229, 3194, 3197, 3212, 3225], "highest_longitudinal_frequency_at_gamma_cm-1": 3279, "frequencies_at_zone_boundary_cm-1": {"q = (1/2, 1/2, 0)": [26, 39, 41, 50, 61, 63, 66, 72, 82, 85, 93, 97, 104, 112, 118, 136, 145, 150, 154, 169, 174, 184, 195, 196, 203, 213, 214, 217, 241, 243, 263, 263, 266, 289, 296, 307, 308, 340, 343, 349, 360, 378, 380, 407, 457, 461, 471, 483, 510, 513, 522, 532, 689, 693, 721, 732, 765, 768, 790, 794, 892, 899, 899, 910, 1220, 1224, 1228, 1234, 3196, 3203, 3227, 3240], "q = (1/2, 1/2, 1/2)": [34, 40, 46, 56, 60, 61, 74, 78, 88, 89, 90, 98, 106, 117, 129, 131, 139, 144, 154, 164, 174, 180, 190, 198, 205, 212, 224, 228, 245, 255, 260, 264, 282, 285, 297, 300, 309, 317, 341, 355, 356, 365, 395, 396, 444, 451, 483, 497, 504, 515, 523, 527, 687, 696, 719, 738, 767, 767, 784, 794, 887, 888, 906, 925, 1219, 1226, 1226, 1231, 3196, 3205, 3214, 3239], "q = (1, 0, 1/2)": [34, 34, 44, 44, 68, 68, 73, 73, 86, 86, 107, 107, 112, 112, 130, 130, 145, 145, 162, 162, 169, 169, 188, 188, 209, 209, 225, 225, 248, 248, 270, 270, 279, 279, 288, 288, 316, 316, 349, 349, 361, 361, 398, 398, 447, 447, 500, 500, 506, 506, 527, 527, 689, 689, 723, 723, 767, 767, 790, 790, 893, 893, 913, 913, 1222, 1222, 1226, 1226, 3196, 3196, 3248, 3248], "q = (0, 0, 1/2)": [37, 37, 51, 51, 53, 53, 76, 76, 78, 78, 102, 102, 112, 112, 130, 130, 136, 136, 155, 155, 178, 178, 198, 198, 208, 208, 233, 233, 248, 248, 271, 271, 279, 279, 306, 306, 317, 317, 337, 337, 363, 363, 395, 395, 452, 452, 484, 484, 510, 510, 523, 523, 689, 689, 734, 734, 766, 766, 793, 793, 888, 888, 911, 911, 1221, 1221, 1232, 1232, 3197, 3197, 3218, 3218], "q = (1, 0, 0)": [41, 49, 50, 51, 52, 68, 68, 79, 80, 92, 93, 106, 115, 116, 120, 128, 148, 151, 164, 166, 168, 174, 184, 192, 205, 210, 213, 224, 230, 244, 260, 265, 266, 284, 287, 304, 306, 340, 343, 360, 364, 369, 373, 440, 442, 462, 468, 488, 511, 517, 523, 531, 683, 684, 725, 744, 766, 769, 780, 798, 886, 898, 906, 910, 1220, 1223, 1228, 1233, 3192, 3203, 3214, 3272]}, "dispersion_cm-1": {"(ζ, 0, 0)": {"ζ = 0": [0, 0, 0, 30, 47, 68, 72, 75, 79, 84, 85, 95, 105, 106, 113, 146, 147, 156, 158, 169, 175, 181, 191, 196, 205, 219, 220, 225, 237, 240, 244, 268, 278, 296, 297, 301, 305, 346, 348, 349, 350, 368, 380, 388, 461, 463, 481, 490, 511, 513, 519, 549, 685, 697, 721, 726, 764, 769, 795, 796, 884, 893, 898, 907, 1217, 1223, 1229, 1235, 3194, 3212, 3225, 3270], "ζ = 1/2*": [30, 35, 40, 47, 59, 65, 72, 75, 82, 85, 92, 93, 101, 112, 129, 133, 140, 153, 163, 169, 177, 184, 184, 194, 205, 213, 213, 221, 233, 247, 257, 268, 275, 282, 290, 303, 306, 343, 345, 357, 357, 369, 382, 407, 452, 461, 471, 502, 507, 513, 522, 540, 683, 690, 725, 733, 765, 768, 790, 798, 885, 898, 900, 909, 1218, 1224, 1227, 1235, 3195, 3203, 3223, 3271], "ζ = 1": [41, 49, 50, 51, 52, 68, 68, 79, 80, 92, 93, 106, 115, 116, 120, 128, 148, 151, 164, 166, 168, 174, 184, 192, 205, 210, 213, 224, 230, 244, 260, 265, 266, 284, 287, 304, 306, 340, 343, 360, 364, 369, 373, 440, 442, 462, 468, 488, 511, 517, 523, 531, 683, 684, 725, 744, 766, 769, 780, 798, 886, 898, 906, 910, 1220, 1223, 1228, 1233, 3192, 3203, 3214, 3272]}, "(0, ζ, 0)": {"ζ = 0": [0, 0, 0, 28, 49, 68, 70, 75, 83, 83, 86, 95, 105, 106, 117, 136, 146, 156, 156, 169, 175, 179, 191, 199, 202, 216, 219, 225, 237, 244, 254, 265, 280, 295, 297, 305, 319, 336, 346, 348, 355, 379, 380, 388, 461, 463, 476, 481, 511, 514, 519, 520, 683, 708, 721, 726, 769, 771, 782, 795, 893, 893, 907, 919, 1223, 1226, 1229, 1229, 3194, 3197, 3212, 3229], "ζ = 1/2*": [31, 35, 41, 41, 57, 60, 72, 78, 83, 83, 85, 98, 106, 121, 121, 132, 143, 147, 155, 172, 174, 176, 187, 193, 204, 214, 214, 228, 232, 248, 255, 263, 280, 280, 297, 305, 312, 336, 348, 353, 358, 374, 378, 410, 448, 461, 480, 488, 510, 516, 519, 522, 688, 694, 719, 737, 769, 769, 783, 794, 890, 894, 908, 912, 1221, 1226, 1229, 1231, 3192, 3201, 3213, 3247], "ζ = 1": [41, 49, 50, 51, 52, 68, 68, 79, 80, 92, 93, 106, 115, 116, 120, 128, 148, 151, 164, 166, 168, 174, 184, 192, 205, 210, 213, 224, 230, 244, 260, 265, 266, 284, 287, 304, 306, 340, 343, 360, 364, 369, 373, 440, 442, 462, 468, 488, 511, 517, 523, 531, 683, 684, 725, 744, 766, 769, 780, 798, 886, 898, 906, 910, 1220, 1223, 1228, 1233, 3192, 3203, 3214, 3272]}, "(0, 0, ζ)": {"ζ = 0": [0, 0, 0, 32, 47, 68, 71, 75, 79, 85, 86, 95, 106, 107, 113, 138, 146, 156, 157, 169, 175, 180, 191, 196, 206, 219, 225, 237, 240, 244, 254, 268, 278, 296, 297, 301, 305, 346, 348, 350, 356, 368, 380, 388, 463, 469, 481, 490, 492, 511, 519, 522, 695, 697, 721, 726, 764, 769, 795, 796, 884, 893, 907, 911, 1217, 1223, 1229, 1236, 3194, 3199, 3212, 3225], "ζ = 1/4*": [24, 24, 37, 47, 47, 66, 72, 73, 80, 86, 94, 95, 107, 109, 117, 136, 142, 148, 157, 162, 172, 185, 192, 199, 203, 215, 232, 235, 242, 250, 260, 267, 275, 295, 296, 303, 306, 341, 342, 343, 359, 364, 387, 391, 455, 462, 482, 488, 498, 514, 521, 522, 692, 693, 728, 730, 764, 768, 794, 795, 885, 891, 908, 912, 1219, 1222, 1229, 1235, 3195, 3199, 3213, 3223], "ζ = 1/2": [37, 37, 51, 51, 53, 53, 76, 76, 78, 78, 102, 102, 112, 112, 130, 130, 136, 136, 155, 155, 178, 178, 198, 198, 208, 208, 233, 233, 248, 248, 271, 271, 279, 279, 306, 306, 317, 317, 337, 337, 363, 363, 395, 395, 452, 452, 484, 484, 510, 510, 523, 523, 689, 689, 734, 734, 766, 766, 793, 793, 888, 888, 911, 911, 1221, 1221, 1232, 1232, 3197, 3197, 3218, 3218]}}, "density_of_states": {"bin_width_cm-1": 200, "percent_of_modes": [33, 27, 12, 11, 6, 0, 6, 0, 0, 0, 0, 0, 0, 0, 0, 2, 4]}, "mean_frequency_cm-1": 552, "mean_frequency_by_element_cm-1": {"Rb": 77, "Ga": 249, "H": 1634, "As": 322, "O": 467, "F": 281}, "debye_temperature_of_the_mean_frequency_K": 1060, "widest_gap_cm-1": 1954, "branch_groups": [{"branches": 52, "range_cm-1": [0, 550], "kinetic_energy_percent": {"F": 34, "O": 32, "Ga": 11, "Rb": 12}}, {"branches": 2, "range_cm-1": [683, 708], "kinetic_energy_percent": {"H": 91}}, {"branches": 2, "range_cm-1": [719, 745], "kinetic_energy_percent": {"H": 86, "O": 11}}, {"branches": 2, "range_cm-1": [764, 771], "kinetic_energy_percent": {"O": 83}}, {"branches": 2, "range_cm-1": [780, 802], "kinetic_energy_percent": {"O": 71, "As": 19}}, {"branches": 4, "range_cm-1": [884, 931], "kinetic_energy_percent": {"O": 84, "As": 14}}, {"branches": 4, "range_cm-1": [1217, 1238], "kinetic_energy_percent": {"H": 94}}, {"branches": 4, "range_cm-1": [3192, 3279], "kinetic_energy_percent": {"H": 94}}], "zero_point_energy_meV_per_atom": 102.7, "vibrational_free_energy_meV_per_atom": {"50 K": 102, "100 K": 100, "200 K": 88, "298 K": 69, "600 K": -21, "1000 K": -191}, "vibrational_entropy_J_per_K_mol_atoms": {"50 K": 2.8, "100 K": 7.2, "200 K": 15.2, "298 K": 21.5, "600 K": 35.0, "1000 K": 46.3}, "isochoric_heat_capacity_J_per_K_mol_atoms": {"50 K": 4.4, "100 K": 8.8, "200 K": 14.2, "298 K": 17.2, "600 K": 21.2, "1000 K": 22.9}, "isochoric_specific_heat_at_298_K_J_per_g_K": 0.585, "mean_on_site_force_constant_N_per_m": {"Rb": 38, "Ga": 338, "H": 230, "As": 834, "O": 362, "F": 113}, "rms_displacement_along_one_axis_at_298_K_Å": {"Rb": 0.164, "Ga": 0.099, "H": 0.191, "As": 0.113, "O": 0.154, "F": 0.134}, "rms_displacement_along_one_axis_at_0_K_Å": {"Rb": 0.056, "Ga": 0.04, "H": 0.135, "As": 0.042, "O": 0.07, "F": 0.067}, "rms_displacement_by_axis_at_298_K_Å": {"Rb": {"a": 0.12, "b": 0.163, "c": 0.165}, "Ga": {"a": 0.085, "b": 0.115, "c": 0.085}, "H": {"a": 0.149, "b": 0.192, "c": 0.215}, "As": {"a": 0.095, "b": 0.112, "c": 0.112}, "O": {"a": 0.118, "b": 0.155, "c": 0.159}, "F": {"a": 0.113, "b": 0.153, "c": 0.128}}}, "ground_state": {"method": "r²SCAN", "program": "dft", "energy_above_hull_meV_per_atom": 0, "magnetic_order": "none"}, "notes_on_the_results": {"notes": ["The zone's boundary is listed only where a wave doubles the cell. The softest mode there has 30% of its kinetic energy on Rb, 20% on Ga, 17% on As, 16% on F and 16% on O. Rb moves furthest."]}, "run_times": {"this_property": ["r²SCAN single point, 45 runs (24 atoms, 32 k-points): 18 to 24 s each on 4 vCPUs (AMD EPYC), summing to 16 min.", "r²SCAN single point, 134 runs (48 atoms, 16 k-points): 9 to 21 s each on 16 vCPUs (AMD EPYC), summing to 32 min.", "r²SCAN DFPT permittivity and Born charges with their ground state (24 atoms, 36 k-points, further k-points of its own for the field's response): 23 s on 16 vCPUs (AMD EPYC).", "phonopy, phonon spectrum and thermal properties from given force constants (24 atoms): 19 s on 4 vCPUs (Intel Xeon).", "phonopy, phonon density of states from given force constants (24 atoms): 6 s on 4 vCPUs (Intel Xeon).", "phonopy, phonon dispersion from given force constants (24 atoms): 2 s on 4 vCPUs (Intel Xeon).", "Together these used 9.9 vCPU-hours."]}}